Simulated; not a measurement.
{"formula": "CuPuSnS3", "space_group": "P2_1/m", "property": "orbital make-up of the electronic states", "method": {"name": "r²SCAN, with Löwdin's projections of the states", "program": "our DFT code", "known_error": "In our tests on 61 crystals, our DFT code and VASP agreed within 0.05 eV on a centre and 1 point on a share nine times in ten, but another choice of orbitals often changes a share by 10 to 60% of itself, and typically moves a centre by 0.1 eV, or by 0.3 for an early metal's d and 0.7 for a metal's p."}, "notes": ["Our DFT code projects the states on free atoms' orbitals, made orthogonal by Löwdin's method, and our own script averages over energy, so counts and shares are approximate.", "A shell's centre is the mean energy of the middle 80% of its filled states, over all its element's atoms, and its marks are the means around their 10% and 90% points. Its count includes its share of the bonds, so a formally empty shell has one too.", "Energies are from the valence-band top, and states are counted down to −12 eV, or −17 for Pu 6d, Sn 5s, Sn 5p and S 3p. A shell may have gaps between its marks, so its centre is a mean and needn't be a level. Weight in a distant band can pull a mark far out, and the centre too.", "In reality the 5f states of Pu are much changed by spin–orbit coupling and by correlation, which are left out, so their figures are only a rough guide.", "The shares of the highest filled and the lowest empty state are means over any states that are degenerate with them. Those within 0.3 eV can differ, since a flatter band nearby can outweigh that state.", "The rest of the states lies in shells that aren't named, such as most elements' outer s, or in no orbital, as between the atoms. Most metals' empty p shells aren't projected on, so their neighbours' counts and shares take in part of that weight.", "The d shell of Pu is wide enough to take in part of the neighbours' states, so its weight in the filled states can be too high.", "These states are calculated without spin–orbit coupling, which would split Sn 5p.", "The remaining notes are on the crystal's structure and ground state.", "A partly filled 5f shell has several states in r²SCAN, and a calculation can end in one that is up to 0.1 eV per atom above the lowest, with another gap and another ranking of the magnetic orders. An order of the 5f electrons can distort a crystal far more here than it really does: in our tests it strained a cubic one by 3.5%.", "r²SCAN puts the filled 5f levels of plutonium too high and the empty ones too low, so the real gap may be much wider than r²SCAN's.", "With spin–orbit coupling a gap in r²SCAN is usually too narrow, so it needn't be nearer the real one than the gap without.", "r²SCAN can choose the wrong magnetic order, or give one to a crystal that really has none."], "caution": "The crystal's structure or ground state is in some doubt; see the notes after the results.", "structure": {"cell": {"a": 4.087, "b": 10.574, "c": 6.688, "beta": 107.07}, "sites": [["Cu", "2e", 0.4703, 0.25, 0.9514], ["Pu", "2a", 0, 0, 0], ["Sn", "2e", 0.5942, 0.25, 0.5132], ["S", "2e", 0.0757, 0.25, 0.1482], ["S", "4f", 0.3707, 0.0755, 0.7292]], "relaxed_in": "r²SCAN", "starting_structure": "a calculated one from the Alexandria database"}, "values": {"filled_shells": {"Cu 3d": {"electrons_per_atom": 9.7, "centre_eV": -2.45, "lower_mark_eV": -4.1, "upper_mark_eV": -1.3}, "Pu 6d": {"electrons_per_atom": 2.1, "centre_eV": null, "lower_mark_eV": null, "upper_mark_eV": -1.6}, "Pu 5f": {"electrons_per_atom": 5.4, "centre_eV": -0.76, "lower_mark_eV": -2.2, "upper_mark_eV": -0.2}, "Sn 5s": {"electrons_per_atom": 1.8, "centre_eV": -5.91, "lower_mark_eV": -9.2, "upper_mark_eV": -1.6}, "Sn 5p": {"electrons_per_atom": 1.6, "centre_eV": null, "lower_mark_eV": null, "upper_mark_eV": -1.3}, "S 3p": {"electrons_per_atom": 4.6, "centre_eV": -3.54, "lower_mark_eV": -5.6, "upper_mark_eV": -1.4}}, "shares_within_0.3_eV_of_the_valence_band_top_percent": {"Pu 5f": 91, "S 3p": 4, "Cu 3d": 2, "Sn 5p": 1, "the rest": 1}, "shares_within_0.3_eV_of_the_conduction_band_bottom_percent": {"Pu 5f": 83, "S 3p": 6, "Pu 6d": 4, "Sn 5p": 3, "Cu 3d": 1, "the rest": 3}, "shares_of_the_highest_filled_state_percent": {"Pu 5f": 82, "S 3p": 13, "Sn 5p": 2, "the rest": 2}, "shares_of_the_lowest_empty_state_percent": {"Pu 5f": 87, "Sn 5p": 6, "S 3p": 4, "Cu 3d": 1, "the rest": 2}, "other_spins_edge_below_the_valence_band_top_eV": 0.61, "other_spins_edge_above_the_conduction_band_bottom_eV": 0.75, "top_and_bottom_have_opposite_spins": false}, "ground_state": {"method": "r²SCAN", "program": "our DFT code", "energy_above_hull_meV_per_atom": 48, "magnetic_order": "ferromagnetic", "kind_of_order_is_decided_in_this_method": false}, "notes_on_the_results": {"notes": ["Part of Pu 6d lies far down, among the s bands, which pull its lower mark down to −13.5 eV, and can pull its centre too, which comes out at −5.53 eV, so neither is given as a value.", "Part of Sn 5p lies far down, among the s bands, which pull its lower mark down to −12.1 eV, and can pull its centre too, which comes out at −4.50 eV, so neither is given as a value.", "The remaining notes are on the crystal's structure and ground state.", "The crystal's relaxation began in space group Cmcm with 12 atoms in the primitive cell, and didn't keep that symmetry.", "The ground state's moments on plutonium are the spins alone, without the orbital moments that spin–orbit coupling brings. The real moments on plutonium, and their order, may be quite different, or they may vanish.", "The magnetic order is undecided, since an order that lay near or below parallel spins in rougher runs has no final run on this structure."]}, "run_times": {"this_property": ["Our DFT code, r²SCAN single point with density of states (24 atoms, 60 k-points, 378-point k-mesh for the density of states, spin-polarised): 9.2 min on 16 vCPUs (Intel Xeon)."]}}